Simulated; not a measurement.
{"formula": "KF", "space_group": "Fm-3m", "property": "the optical frequencies, with the atoms that move in each", "method": {"name": "lattice dynamics at Γ, starting from the crystal as relaxed in r²SCAN0", "program": "our DFT code", "run_in": "r²SCAN0", "as_run": ["Our DFT code calculated the vibrations at Γ by perturbation theory in r²SCAN0, for the relaxed crystal."], "in_general": "The harmonic frequencies at the zone centre of the primitive cell are calculated in the ground state's own method and magnetic order, for a metal or an insulator. They leave out the longitudinal shift, anharmonicity and the rest of the zone, so they can't show that a crystal is stable. Against 15 or more crystals' measurements, r²SCAN's and HSE06's highest frequency was typically 2 or 3% off, more if soft. Our DFT code gives the force constants, or VASP the forces on displaced atoms, from which our own scripts take them. The scripts impose the crystal's symmetry and the acoustic sum rule, and find the modes."}, "notes": ["Our DFT code calculated the vibrations at Γ by perturbation theory in r²SCAN0, for the relaxed crystal."], "values": {"lowest_optical_vibration_at_Γ_in_cm⁻¹": 197, "highest_vibration_at_Γ_without_the_longitudinal_shift_in_cm⁻¹": 197}, "structure": {"cell": {"a": 5.297}, "sites": [["K", "4a", 0, 0, 0], ["F", "4b", 0.5, 0.5, 0.5]], "relaxed_in": "r²SCAN0", "starting_structure": "a measured one from the Crystallography Open Database"}, "notes_on_the_results": {"notes": ["Optical vibrations at Γ in cm⁻¹: 197 (×3). Its kinetic energy is 67% F and 33% K. In a polar crystal these are the transverse frequencies.", "Each element's frequency in cm⁻¹, if one of its atoms moved in every primitive cell, all in step, with the other atoms held, as a root mean square over sites and directions: K 112 and F 161. That leaves out the forces between an atom and its own copies, the nearest 3.7 Å away, so an atom that moved alone could be far faster. The root mean square of all the frequencies at Γ, with the three acoustic ones as zero, is 139 cm⁻¹."]}, "run_times": {"this_calculation": ["Our DFT code, r²SCAN0 DFPT Γ-point phonons with their ground state (2 atoms, 6×6×6 k-mesh): 10 s on 16 vCPUs (Intel Xeon)."]}}